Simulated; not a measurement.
{"formula": "Sc2MgPd2Zn2", "space_group": "C2/m", "property": "electric field gradients and quadrupole couplings", "method": {"name": "r²SCAN", "program": "our DFT code", "known_error": "In our tests on 74 crystals, 83 quadrupole couplings of various elements lay typically 10% from the measured ones, and within 25% four times in five, though small ones can be far off."}, "notes": ["The gradients are for atoms at rest. Vzz is the tensor's principal value of largest size. A coupling is the size of eQVzz/h, for the isotope's tabulated quadrupole moment Q (Stone, IAEA, INDC(NDS)-0833, 2021).", "The gradient at Pd is what is left of large parts that cancel. In our repeats of gradients over 0.3 × 10²¹ V/m² that passed our other checks, our DFT code's and VASP's sizes differed by over a quarter at 3 of 36 sites of Pd and 12 of 55 of Pt."], "caution": "Some of these results are doubtful; see the notes after them.", "structure": {"cell": {"a": 9.1, "b": 4.292, "c": 6.604, "beta": 108.95}, "sites": [["Sc", "4i", 0.3613, 0, 0.2416], ["Mg", "2a", 0, 0, 0], ["Pd", "4i", 0.3487, 0, 0.7991], ["Zn", "4i", 0.1219, 0, 0.442]], "relaxed_in": "r²SCAN", "starting_structure": "a calculated one from the Alexandria database"}, "values": {"sites": {"Sc": {"Vzz_1e21_V_per_m2": -2.09, "asymmetry": 0.12, "Vzz_axis": "along its bonds to Pd and Zn", "isotope": "45Sc", "quadrupole_coupling_size_MHz": 11.1, "highest_NQR_line_MHz": 2.37}, "Mg": {"Vzz_1e21_V_per_m2": 2.92, "asymmetry": 0.23, "isotope": "25Mg", "quadrupole_coupling_size_MHz": 14.1, "highest_NQR_line_MHz": 4.17}, "Pd": {"Vzz_1e21_V_per_m2": 7.72, "asymmetry": 0.46, "isotope": "105Pd", "quadrupole_coupling_size_MHz": 123, "highest_NQR_line_MHz": 35.6}, "Zn": {"Vzz_1e21_V_per_m2": -2.61, "asymmetry": 0.03, "isotope": "67Zn", "quadrupole_coupling_size_MHz": 7.71, "highest_NQR_line_MHz": 2.31}}}, "ground_state": {"method": "r²SCAN", "program": "our DFT code", "energy_above_hull_meV_per_atom": 39, "magnetic_order": "none"}, "notes_on_the_results": {"notes": ["At Mg, Pd and Zn, a coarser mesh of k-points may change the gradient by up to a quarter, or by 0.04 × 10²¹ V/m² where it is small."]}, "run_times": {"this_property": ["Our DFT code, r²SCAN single point with electric field gradients, 2 runs (7 atoms): 18 s (1,600 k-points) and 29 s (3,388 k-points) on 16 vCPUs (AMD EPYC)."]}}